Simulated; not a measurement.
{"guest": "F", "face": "IrAl(110)", "about": "F in place of Ir, from the face inwards. That bears on whether it gathers at the face of a growing film of IrAl, or is buried in it. The face was cut from the crystal with a = 3.01 Å, with Al and Ir outermost.", "method": "Plane-wave PAW DFT in VASP 6.6.1, with its usual datasets at 450 eV. rev-vdW-DF2 made the structures, from the proposals of the learned potential PET-MAD. RPBE, BEEF-vdW and r²SCAN+rVV10 are single points on those, with all lengths scaled to each one's own lattice. The face is an ideal one, in a small cell with no other defect, and energies are electronic unless they say otherwise. The slab is Al24Ir24, 10.8 Å thick with its lowest 16 atoms held, in a cell of 0.51 nm² by 24.1 Å. Its k-mesh is 3×3 for structures and 5×5 for energies, which are extrapolated from a Gaussian smearing of 0.2 eV, and have a dipole correction. The slab's runs have no spin, and each state was tested for a magnet from one start in rev-vdW-DF2. Against rev-vdW-DF2's, lengths are +0.8% in RPBE, +0.5% in BEEF-vdW, -0.5% in r²SCAN+rVV10. The guest is counted from HF less ½ H2, in the gas, and the atom that it replaces from solid Ir, which needn't be in equilibrium with this compound.", "search": "One Ir atom was replaced in each of 3 of its planes. At each site, PET-MAD relaxed 32 starts up to 1.5 Å off the site, and DFT the lowest one or two that stayed within 2.4 Å of it and left the other atoms on theirs. Any structure in which whole planes of the film had slid was set aside, even if lower, since these values are for the unfaulted film. The guest may be lower between the atoms, on top of the face, or where a neighbour has filled the site, none of which is sought here, and nor is any barrier.", "known_errors": ["Our check against measurements, mostly quoted ones, had only lone atoms in pure metals, with no halogen and only two on a lattice site. It added the interstitials' zero-point energies. For the deepest H's energy against the enthalpy of solution in the bulk, in 14 cases (H), rev-vdW-DF2 was off by a mean 0.11 eV (24% of their mean size), and by 21% in the changes between them, which met our mark. The first figure is 42% in RPBE, 52% in BEEF-vdW and 23% in r²SCAN+rVV10. For the face's state against the deepest, beside the enthalpy of segregation, in 15 cases (C, S, Si and H), rev-vdW-DF2 was off by a mean 0.29 eV (23% of their mean size), and by 56% in the changes between them, which missed our mark. The first figure is 25% in RPBE, 25% in BEEF-vdW and 30% in r²SCAN+rVV10. Those on a lattice site were off by 0.70 eV (50%) and 0.75 eV (79%), against measurements that we had marked beforehand as weak.", "In random samples, the differences between a case's states and tops moved by a mean 0.01 eV (1% of their mean size) and at most 0.10 eV, in 174 cases, with two more k-points each way in rev-vdW-DF2. Lone atoms' formation energies then moved by a mean 0.01 eV (1% of their mean size) and at most 0.14 eV, in 171 cases. The Bader charges' grid wasn't tested.", "Our DFT code, a second code with its own datasets, differed on the energies between states and tops by a mean 0.02 eV (1% of their mean size) and at most 0.14 eV, in 122 cases, and in r²SCAN+rVV10 by a mean 0.02 eV (1% of their mean size) and at most 0.15 eV, in 122 cases. It didn't repeat the formation energies.", "On lattice sites, a larger slab moved those differences in rev-vdW-DF2 by a mean 0.11 eV (13% of their mean size) and at most 0.53 eV, in 18 cases, and the formation energies by a mean 0.09 eV (5% of their mean size) and at most 0.59 eV, in 20 cases.", "Between the atoms, a larger slab moved those differences in rev-vdW-DF2 by a mean 0.08 eV (4% of their mean size) and at most 0.37 eV, in 9 cases, and the formation energies by a mean 0.05 eV (4% of their mean size) and at most 0.20 eV, in 9 cases.", "With three times the starts, on the same potential, 1 of 119 states and 1 of 15 tops were new or over 0.05 eV lower."], "sites": [{"site_under_the_outermost_atoms_Å": 0.3, "the_guest_lies": "beside or over the vacancy, rather than in it", "formation_energy_eV": {"rev-vdW-DF2": -0.12, "RPBE": 0.27, "BEEF-vdW": 0.06, "r²SCAN+rVV10": 0.0, "range": "0.39 eV, 347% of their mean size", "signs": "differ"}, "energy_over_that_at_4.4_Å_eV": {"rev-vdW-DF2": -2.77, "RPBE": -2.82, "BEEF-vdW": -2.82, "r²SCAN+rVV10": -3.01, "range": "0.24 eV, 8% of their mean size", "signs": "agree"}, "in_rev-vdW-DF2": {"move_off_the_site_Å": 2.06, "height_over_the_clean_face's_outermost_atoms_Å": 1.09, "nearest_neighbours_Å": {"Al": [1.89, 1.89]}, "bader_charge_e": -0.95, "largest_move_of_a_film_atom_Å": 0.17, "it_and_its_neighbours_Å": "F 0.00 0.00 1.09; Al -0.93 1.21 -0.03; Al 1.45 -0.47 -0.03"}}, {"site_under_the_outermost_atoms_Å": 2.3, "the_guest_lies": "beside or over the vacancy, rather than in it", "formation_energy_eV": {"rev-vdW-DF2": 2.13, "RPBE": 2.57, "BEEF-vdW": 2.36, "r²SCAN+rVV10": 2.4, "range": "0.44 eV, 19% of their mean size", "signs": "agree"}, "energy_over_that_at_4.4_Å_eV": {"rev-vdW-DF2": -0.52, "RPBE": -0.52, "BEEF-vdW": -0.53, "r²SCAN+rVV10": -0.6, "range": "0.08 eV, 15% of their mean size", "signs": "agree"}, "in_rev-vdW-DF2": {"move_off_the_site_Å": 0.83, "height_over_the_clean_face's_outermost_atoms_Å": -1.89, "nearest_neighbours_Å": {"Al": [2.04, 2.05, 2.41]}, "bader_charge_e": -0.95, "largest_move_of_a_film_atom_Å": 0.19, "it_and_its_neighbours_Å": "F 0.00 0.00 -1.89; Al -0.61 0.26 0.04; Al 0.52 1.95 -2.24; Al -1.91 -1.43 -2.26"}}, {"site_under_the_outermost_atoms_Å": 4.4, "the_guest_lies": "in the site", "formation_energy_eV": {"rev-vdW-DF2": 2.65, "RPBE": 3.09, "BEEF-vdW": 2.88, "r²SCAN+rVV10": 3.01, "range": "0.44 eV, 15% of their mean size", "signs": "agree"}, "in_rev-vdW-DF2": {"move_off_the_site_Å": 0.72, "height_over_the_clean_face's_outermost_atoms_Å": -4.09, "nearest_neighbours_Å": {"Al": [1.97, 2.07, 2.41]}, "bader_charge_e": -0.98, "largest_move_of_a_film_atom_Å": 0.16, "it_and_its_neighbours_Å": "F 0.00 0.00 -4.09; Al -0.74 0.33 -2.30; Al 0.46 2.00 -4.39; Al -1.95 -1.37 -4.40"}}], "run_times": ["rev-vdW-DF2 single points on a crystal at several volumes in VASP, 2 runs (1 to 2 atoms): 359 to 395 s each on 16 vCPUs (AMD EPYC).", "RPBE single points on a crystal at several volumes in VASP, 2 runs (1 to 2 atoms): 24 to 35 s each on 16 vCPUs (AMD EPYC).", "BEEF-vdW single points on a crystal at several volumes in VASP, 2 runs (1 to 2 atoms): 226 to 438 s each on 16 vCPUs (AMD EPYC, Intel Xeon).", "r²SCAN+rVV10 single points on a crystal at several volumes in VASP, 2 runs (1 to 2 atoms): 80 to 107 s each on 16 vCPUs (AMD EPYC).", "a search with the learned potential PET-MAD, 4 runs (48 atoms): 41 to 56 s each on 16 vCPUs (AMD EPYC).", "rev-vdW-DF2 relaxation of a slab in VASP, with the learned potential PET-MAD choosing the steps, 7 runs (48 atoms): 258 to 611 s each on 16 vCPUs (AMD EPYC, Intel Xeon).", "rev-vdW-DF2 single point on a slab in VASP, with Bader's charges by critic2, 5 runs (48 atoms): 268 to 625 s each on 16 vCPUs (AMD EPYC).", "RPBE, BEEF-vdW and r²SCAN+rVV10 single points on a slab in VASP, 4 runs (48 atoms): 1,305 to 1,626 s each on 16 vCPUs (AMD EPYC).", "rev-vdW-DF2 test for spin in VASP, 4 runs (48 atoms): 526 to 706 s each on 16 vCPUs (AMD EPYC, Intel Xeon).", "rev-vdW-DF2 relaxation of a molecule, and its single points in four functionals, in VASP, 2 runs (2 atoms): 132 to 278 s each on 16 vCPUs (AMD EPYC, Intel Xeon)."]}